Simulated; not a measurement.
{"formula": "IrBr3", "space_group": "C2/m", "property": "effective masses", "method": {"name": "r²SCAN+rVV10 without spin–orbit coupling or phonons, as the bare bands' conductivity masses, averaged over each edge's carriers at 300 K", "program": "The DFT code and BoltzTraP2 26.3.1", "known_error": "We have no test on the edges of a gap that may lie between d levels, whose masses depend strongly on the functional."}, "notes": ["The layers lie in the ab plane.", "A carrier's mass is the harmonic mean over directions.", "The distance to the next band is the least at one k-point, among the states within 0.1 eV of the edge.", "Spin–orbit coupling on its heavy atoms can change the masses markedly.", "Coordinates of k are in the reciprocal axes of the conventional cell.", "The remaining notes are on the crystal's structure and ground state.", "In our tests on compounds of Rh, Ir, Pd, Pt or Au with oxygen or a halogen, the gap in r²SCAN+rVV10 was typically 30 to 50% narrower than HSE06's, which may itself be too wide."], "structure": {"cell": {"a": 6.35, "b": 11.003, "c": 6.318, "beta": 108.43}, "sites": [["Ir", "4g", 0, 0.1666, 0], ["Br", "4i", 0.2229, 0, 0.2334], ["Br", "8j", 0.2473, 0.3252, 0.2315]], "relaxed_in": "r²SCAN+rVV10", "starting_structure": "a calculated one from the Materials Project"}, "values": {"electron_mass_mₑ": 1.4, "electron_masses_by_direction_mₑ": {"at 7° from [101]": 0.76, "along b": 2.2, "at 7° from [10−1]": 2.6}, "electron_mass_within_layers_mₑ": 1.9, "electron_density_of_states_mass_mₑ": 2.4, "effective_density_of_conduction_states_at_300_K_per_cm3": 9.2e+19, "conduction_bottom_at": "near k = (0.16, 1, 0.35)", "distance_to_the_next_conduction_band_eV": 0.07, "hole_mass_mₑ": 1.6, "hole_masses_by_direction_mₑ": {"at 10° from a": 1.1, "along b": 1.6, "at 10° from the normal to the ab plane": 2.7}, "hole_mass_within_layers_mₑ": 1.3, "hole_density_of_states_mass_mₑ": 1.8, "effective_density_of_valence_states_at_300_K_per_cm3": 6.2e+19, "valence_top_at": "zone-boundary point k = (0, 1, 0)", "distance_to_the_next_valence_band_eV": 0.14}, "ground_state": {"method": "r²SCAN+rVV10", "program": "dft", "energy_above_hull_meV_per_atom": 0, "magnetic_order": "none"}, "run_times": {"this_property": ["r²SCAN+rVV10 single point with band energies, 5 runs (8 atoms, 45 k-points): from 7 s (bands at 88 k-points) to 9 s (bands at 320 k-points) on 16 vCPUs (AMD EPYC), summing to 38 s.", "r²SCAN+rVV10 single point with band energies (8 atoms, 45 k-points, bands at 1 k-point): 5 s on 4 vCPUs (AMD EPYC).", "BoltzTraP2, band interpolation and Boltzmann transport (8 atoms, 7 bands, 614 irreducible k-points): 10 s on 4 vCPUs (Intel Xeon).", "Together these used 11 vCPU-minutes."]}}